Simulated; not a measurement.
{"formula": "KHg3F7", "space_group": "C2/m", "property": "band gap", "method": {"name": "HSE06, without phonons or spin–orbit coupling, but for the values that name the coupling", "program": "dft", "known_error": "In our tests on 150 semiconductors to which it gave 1 to 4 eV, HSE06 missed the measured gap by 0.3 eV on average, and was up to about 1 eV too narrow in ionic ones."}, "notes": ["The change that spin–orbit coupling makes to the gap is from HSE06 made self-consistent with it.", "In our tests on 16 gaps under 4 eV, HSE06 with the coupling was 0.2 eV narrower than measured on average, and it can be 1 eV narrower in an ionic crystal.", "Coordinates of k are in the reciprocal axes of the conventional cell."], "values": {"band_gap_eV": 2.94, "gap_type": "indirect", "valence_top_at": "zone-boundary point k = (1, 0, −0.5)", "conduction_bottom_at": "Γ", "least_direct_gap_eV": 3.15, "least_direct_gap_at": "Γ", "band_gap_with_spin_orbit_eV": 2.8, "least_direct_gap_with_spin_orbit_eV": 3.04}, "structure": {"cell": {"a": 7.664, "b": 8.329, "c": 6.245, "beta": 117.26}, "sites": [["K", "2a", 0, 0, 0], ["Hg", "2b", 0, 0.5, 0], ["Hg", "4h", 0, 0.2686, 0.5], ["F", "2c", 0, 0, 0.5], ["F", "4i", 0.3711, 0, 0.2609], ["F", "8j", 0.1549, 0.2805, 0.2454]], "relaxed_in": "r²SCAN", "starting_structure": "a calculated one from the Alexandria database"}, "ground_state": {"method": "r²SCAN", "program": "dft", "energy_above_hull_meV_per_atom": 29, "band_gap_eV": 1.66, "band_gap_with_spin_orbit_eV": 1.51, "magnetic_order": "none"}, "run_times": {"this_property": ["HSE06 single point with band energies, 2 runs (11 atoms): 16 s (3×3×3 k-mesh, bands at 1 k-point) and 29 s (48 k-points, bands at 4 k-points) on 16 vCPUs (Intel Xeon).", "HSE06+SOC single point with band energies (11 atoms, 3×3×3 k-mesh, bands at 1 k-point): 85 s on 16 vCPUs (Intel Xeon).", "Together these used 35 vCPU-minutes."]}}